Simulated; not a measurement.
{"formula": "VRh5Zn2", "space_group": "I4/mmm", "property": "Bader charges", "method": {"name": "r²SCAN, with Bader's analysis of the density", "program": "our DFT code", "known_error": "In our tests on over 100 crystals, our DFT code's and VASP's mean charges of an element differed by 0.01 e in the median, and by about 0.3 e at most, in perchlorates, where our DFT code's match a calculation with all the electrons."}, "notes": ["Sites are numbered by element in the order of the structure's list, and are given only where an element's atoms differ by 0.05 e or more.", "A Bader charge is not an oxidation state: in a salt it's usually smaller, and in an alloy it also counts how the atoms share the space.", "Our own script averages the atoms' charges, and gives any maximum of the density on a bond between two like atoms of a non-metal or metalloid to those atoms.", "Electrons between the atoms, as in an electride, count as an atom's unless the density has a maximum there."], "structure": {"cell": {"a": 3.906, "c": 14.062}, "sites": [["V", "2a", 0, 0, 0], ["Rh", "2b", 0, 0, 0.5], ["Rh", "8g", 0, 0.5, 0.1253], ["Zn", "4e", 0, 0, 0.2499]], "relaxed_in": "r²SCAN", "starting_structure": "a calculated one from the Alexandria database"}, "values": {"mean_charges_e": {"V": 1.31, "Rh": -0.41, "Zn": 0.38}, "charges_of_unlike_sites_e": {"Rh1": -0.26, "Rh2": -0.45}, "mean_basin_volumes_Å3": {"V": 9.1, "Rh": 15.3, "Zn": 10.8}}, "ground_state": {"method": "r²SCAN", "program": "our DFT code", "energy_above_hull_meV_per_atom": 33, "magnetic_order": "none"}, "run_times": {"this_property": ["Our DFT code, r²SCAN single point with Bader charges (8 atoms, 800 k-points): 25 s on 4 vCPUs (AMD EPYC)."]}}